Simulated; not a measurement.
{"material": "AlN with Sc on 16.7% of the cation sites, with the dopants in quasi-random arrangement 3, stress-free", "series": ["AlN with 8 Sc on cation sites, in a cell of 48 formula units, stress-free: the dopants' arrangement changes", "AlN with 8 X on cation sites, in a cell of 48 formula units, with the dopants in quasi-random arrangement 3, stress-free: the element X changes", "AlN with n Sc on cation sites, in a cell of 48 formula units, with the dopants in quasi-random arrangement 3, stress-free: the number n changes"], "method": "Plane-wave PAW DFT in our DFT code, with static nuclei, in a neutral periodic cell of 48 formula units, Al40Sc8N48. Structures were searched with the learned potential PET-MAD, which also proposed the steps, and relaxed on r²SCAN+rVV10's forces at the k-point (¼, ¼, ¼). Values in r²SCAN, PBEsol and LDA are each relaxed again in that functional, on its own lattice, and HSE06's are single points on the r²SCAN+rVV10 structures. Energies, gaps and charges are taken on four k-points that include Γ, after a search for lower electronic states, which also tries spin in the main method, and in the others if the gap is narrow. A gap is between the last filled and the first empty level there, a defect's included. The smooth cutoff is centred at 570 eV, or 510 eV in HSE06. The cell's size and c/a are free, and it keeps its hexagonal shape. The cations are in one fixed quasi-random arrangement. Coordinations are Hoppe's effective ones, with their weighted bond lengths. The dopants' and vacancies' sites aren't searched again in the reversed state, so it can differ in energy. Uniform reversal is a climbing elastic band on which the columns of atoms along c are held in step. The atoms are otherwise free. A barrier is its top over the starting state. That top wasn't tested for a second unstable direction, so a lower way may lie beside it. The polarisation is half the charge that a reversal moves along c, by Berry phases. Those phases, and the images' and the reversed state's energies, are at (¼, ¼, ¼). The steepest slope is the field along c at which the band's own path would run downhill throughout. Nothing is relaxed in a field, so it only estimates the intrinsic coercive field. Real films switch by nuclei and moving walls, at lower fields. The free path holds no atoms, and its barrier depends on the cell's size. It was searched with PET-MAD, on which its way between the saddles rests. The other methods have only the saddle that is highest in the main one.", "known_errors": ["The checks against measurements give mean differences, for r²SCAN+rVV10 unless another method is named. Our marks were set beforehand. A value's is in brackets, and changes between compositions or stresses have to be within 50% of their size, with 80% going the right way.", "The polarisation, against the remanent one of AlScN, AlBN, AlYN, AlGdN, GaScN and ZnMgO films: 7% off on 15 values (mark 10%); the changes are 37% off; 6 of 6 go the right way. This met our marks.", "The steepest slope of a uniform reversal's energy against its polarisation, in stress-free cells, against alloy films' coercive fields: 4.0 times as large on 9 values (mark 50%). This missed our marks. In clamped AlScN it's 6 times. Films switch by nuclei and moving walls.", "That slope's relative changes, against those of coercive fields: the changes are 39% off; 12 of 14 go the right way. This met our marks.", "Barriers have no measured values. Other dopants weren't checked, nor the effects of vacancies.", "VASP's r²SCAN+rVV10 differs by 1% on 6 barriers (of 228 meV per formula unit on average).", "In undoped crystals, on 24 barriers (of 409 meV per formula unit on average), the differences from the RPA are 3% for r²SCAN+rVV10, 4% for r²SCAN, 8% for PBEsol, 4% for LDA and 2% for HSE06.", "The free path is searched twice, the second time harder, and the lower sound one is kept. ", "Our DFT code warns that the Berry phases' mesh is coarse, but 2×2×4 k-points changed 7 polarisations by 0.2% at most.", "Another quasi-random arrangement of the dopants changed 12 uniform barriers by 4% on average, and 19 meV per formula unit at most."], "starting_state": {"r²SCAN+rVV10": {"a_A": 3.179, "c_A": 5.004, "c_over_a": 1.574, "mean_u": 0.3865, "least_and_most_buckling_of_a_column_A": [0.37, 0.62], "volume_per_cation_site_A3": 21.9, "by_element": {"Al": {"coordination": 4.0, "bond_A": 1.9, "bader_charge_e": 2.5}, "Sc": {"coordination": 4.0, "bond_A": 2.057, "bader_charge_e": 1.88}, "N": {"coordination": 3.9, "bond_A": 1.916, "bader_charge_e": -2.39}}}, "gap_eV": {"r²SCAN+rVV10": 4.34, "HSE06": 5.23}}, "uniform_reversal": {"by the layered hexagonal structure": {"motion": "Each buckled layer flattens, and buckles the other way.", "barrier_meV_per_formula_unit": {"r²SCAN+rVV10": 146.3, "r²SCAN": 155.4, "PBEsol": 114.5, "LDA": 110.4, "HSE06": 143.9}, "polarisation_uC_per_cm2": {"r²SCAN+rVV10": 124.0, "r²SCAN": 124.0, "PBEsol": 122.9, "LDA": 124.6}, "steepest_slope_as_a_field_there_and_back_MV_per_cm": {"r²SCAN+rVV10": [21.3, 21.2], "r²SCAN": [22.5, 22.4], "PBEsol": [17.4, 17.4], "LDA": [17.4, 17.3]}, "reversed_state's_energy_meV_per_formula_unit": {"r²SCAN+rVV10": 0.1, "r²SCAN": 0.1, "PBEsol": 0.1, "LDA": 0.1}, "r²SCAN+rVV10": {"anions'_mean_travel_against_the_cations_A": 1.136, "effective_charge_of_an_anion_over_that_travel_e": -2.98, "images": {"charge_switched_uC_per_cm2": [0.0, 7.9, 18.7, 34.3, 56.6, 86.4, 127.2, 161.5, 191.2, 213.6, 229.5, 240.2, 248.1], "energy_meV_per_formula_unit": [0.0, 11.1, 40.7, 84.4, 127.6, 146.0, 138.1, 146.0, 128.0, 84.9, 40.7, 11.2, 0.1], "largest_force_left_eV_per_A": 0.05}}, "top": {"r²SCAN+rVV10": {"a_A": 3.331, "c_A": 4.33, "c_over_a": 1.3, "mean_u": 0.4682, "least_and_most_buckling_of_a_column_A": [0.09, 0.15], "volume_per_cation_site_A3": 20.8, "by_element": {"Al": {"coordination": 4.3, "bond_A": 1.936, "bader_charge_e": 2.52}, "Sc": {"coordination": 4.7, "bond_A": 2.088, "bader_charge_e": 1.88}, "N": {"coordination": 4.2, "bond_A": 1.955, "bader_charge_e": -2.41}}}, "gap_eV": {"r²SCAN+rVV10": 2.68, "HSE06": 3.57}}}}, "lowest_free_path_found": {"search": "PET-MAD relaxed 10 paths, towards 1 reversed state. The one that was kept, by its r²SCAN+rVV10 top, began as the route by the layered hexagonal structure, taken by single columns. It has 22 high summits in PET-MAD, of which r²SCAN+rVV10 refined 1.", "barrier_meV_per_formula_unit": {"r²SCAN+rVV10": 74.1, "r²SCAN": 71.3, "PBEsol": 71.5, "LDA": 74.0, "HSE06": 70.8}, "r²SCAN+rVV10": {"barrier_eV_per_cell": 3.56, "barrier_over_the_lowest_uniform_one": 0.51, "columns_at_the_top": {"under a fifth of the way": 13, "on their way": 1, "over four fifths of the way": 10}}, "top": {"r²SCAN+rVV10": {"a_A": 3.195, "c_A": 5.024, "c_over_a": 1.572, "mean_u": 0.4798, "least_and_most_buckling_of_a_column_A": [-0.63, 0.62], "volume_per_cation_site_A3": 22.21, "by_element": {"Al": {"coordination": 3.9, "bond_A": 1.893, "bader_charge_e": 2.5}, "Sc": {"coordination": 4.0, "bond_A": 2.063, "bader_charge_e": 1.89}, "N": {"coordination": 3.8, "bond_A": 1.911, "bader_charge_e": -2.4}}}, "gap_eV": {"r²SCAN+rVV10": 3.72, "HSE06": 4.6}}}, "changes": {"from": "AlN with Sc on 16.7% of the cation sites, stress-free", "the barrier to uniform reversal by the layered hexagonal structure, in meV per formula unit": {"r²SCAN+rVV10": -3.1, "r²SCAN": -3.3, "PBEsol": -1.5, "LDA": -1.3, "HSE06": -3.0, "methods_agree_on_the_sign": "too close to tell"}, "the barrier on the lowest free path found, in meV per formula unit": {"r²SCAN+rVV10": -2.7, "r²SCAN": -2.7, "PBEsol": -2.3, "LDA": -2.4, "HSE06": -2.9, "methods_agree_on_the_sign": "yes"}, "the polarisation that reverses by the layered hexagonal structure, in μC/cm²": {"r²SCAN+rVV10": 0.6, "r²SCAN": 0.5, "PBEsol": 0.6, "LDA": 0.8, "methods_agree_on_the_sign": "yes"}}, "r²SCAN+rVV10_structure_at_the_top_by_the_layered_hexagonal_structure": {"cell_A": [[9.993, 0.0, 0.0], [0.0, 11.539, 0.0], [0.0, 0.0, 8.659]], "fractional_positions": {"Al": "0.9998 0.0002 0.9742; 0.1631 0.2488 0.9775; 0.0011 0.1646 0.2319; 0.1641 0.4108 0.2306; 0.9979 0.9989 0.4849; 0.1640 0.2517 0.4824; 0.0011 0.1655 0.7279; 0.1637 0.4136 0.7294; 0.0033 0.5003 0.9751; 0.1598 0.7479 0.9704; 0.9982 0.6639 0.2326; 0.0005 0.4993 0.4848; 0.1599 0.7477 0.4885; 0.9981 0.6645 0.7277; 0.1669 0.9180 0.7338; 0.3341 0.0073 0.9793; 0.4983 0.2572 0.9760; 0.3335 0.1760 0.2265; 0.4957 0.4193 0.2326; 0.5000 0.2561 0.4845; 0.3327 0.1721 0.7335; 0.4985 0.4186 0.7274; 0.3279 0.4921 0.9757; 0.5060 0.9196 0.2350; 0.3271 0.4943 0.4843; 0.3272 0.6615 0.7322; 0.4998 0.9203 0.7256; 0.8384 0.2518 0.9741; 0.6751 0.0026 0.4874; 0.8370 0.2509 0.4866; 0.6674 0.1721 0.7307; 0.8346 0.4170 0.7330; 0.6650 0.4990 0.9736; 0.8404 0.7453 0.9796; 0.6697 0.6668 0.2300; 0.8350 0.9118 0.2335; 0.6684 0.4980 0.4863; 0.8371 0.7475 0.4800; 0.6729 0.6644 0.7303; 0.8387 0.9121 0.7261", "Sc": "0.1643 0.9182 0.2216; 0.3331 0.0080 0.4779; 0.5001 0.7488 0.9746; 0.3250 0.6593 0.2256; 0.5019 0.7464 0.4804; 0.6729 0.9999 0.9702; 0.6665 0.1678 0.2290; 0.8333 0.4205 0.2247", "N": "0.9872 0.0045 0.2108; 0.1628 0.2468 0.2125; 0.0005 0.1648 0.4684; 0.1615 0.4142 0.4663; 0.0009 0.9999 0.7147; 0.1652 0.2491 0.7142; 0.0002 0.1647 0.9584; 0.1629 0.4120 0.9604; 0.0122 0.5044 0.2115; 0.1518 0.7460 0.2052; 0.9998 0.6635 0.4686; 0.1568 0.9106 0.4688; 0.0005 0.4990 0.7148; 0.1640 0.7508 0.7198; 0.9993 0.6628 0.9577; 0.1685 0.9191 0.9597; 0.3481 0.0105 0.2097; 0.4921 0.2600 0.2112; 0.3331 0.1847 0.4624; 0.5002 0.4209 0.4699; 0.3318 0.0055 0.7191; 0.4992 0.2524 0.7149; 0.3323 0.1729 0.9635; 0.4976 0.4204 0.9569; 0.3282 0.4835 0.2123; 0.5075 0.7554 0.2169; 0.3176 0.6585 0.4707; 0.5128 0.9242 0.4714; 0.3291 0.4958 0.7137; 0.4996 0.7470 0.7176; 0.3194 0.6566 0.9585; 0.4909 0.9240 0.9543; 0.6721 0.9896 0.2173; 0.8461 0.2470 0.2101; 0.6684 0.1708 0.4736; 0.8341 0.4160 0.4712; 0.6727 0.0019 0.7123; 0.8367 0.2512 0.7159; 0.6670 0.1810 0.9574; 0.8351 0.4179 0.9591; 0.6517 0.5059 0.2093; 0.8356 0.7467 0.2169; 0.6801 0.6588 0.4648; 0.8361 0.9144 0.4683; 0.6673 0.4988 0.7167; 0.8350 0.7480 0.7095; 0.6810 0.6616 0.9607; 0.8480 0.9059 0.9580"}}, "run_times": ["one route's r²SCAN+rVV10 relaxations and elastic bands in our DFT code, with starts and steps from PET-MAD (96 atoms): 289 s on 16 vCPUs (AMD EPYC).", "a search for paths with PET-MAD, and its r²SCAN+rVV10 saddles in our DFT code, 2 runs (96 atoms): 5,306 to 10,743 s each on 8 vCPUs (Intel Xeon).", "r²SCAN+rVV10 single points in our DFT code, with a search for lower electronic states and Bader charges (96 atoms): 699 s on 8 vCPUs (Intel Xeon).", "the phases, bands and saddle relaxed again in r²SCAN, in our DFT code, with steps from PET-MAD (96 atoms): 912 s on 8 vCPUs (Intel Xeon).", "r²SCAN single points in our DFT code, with a search for lower electronic states (96 atoms): 915 s on 8 vCPUs (Intel Xeon).", "the phases, bands and saddle relaxed again in PBEsol, in our DFT code, with steps from PET-MAD (96 atoms): 604 s on 8 vCPUs (Intel Xeon).", "PBEsol single points in our DFT code, with a search for lower electronic states (96 atoms): 105 s on 8 vCPUs (Intel Xeon).", "the phases, bands and saddle relaxed again in LDA, in our DFT code, with steps from PET-MAD (96 atoms): 628 s on 8 vCPUs (Intel Xeon).", "LDA single points in our DFT code, with a search for lower electronic states (96 atoms): 66 s on 8 vCPUs (Intel Xeon).", "HSE06 single points in our DFT code, with a search for lower electronic states (96 atoms): 996 s on 16 vCPUs (Intel Xeon).", "r²SCAN+rVV10 single points in our DFT code, with a search for lower electronic states and Berry phases (96 atoms): 217 s on 16 vCPUs (AMD EPYC).", "r²SCAN single points in our DFT code, with a search for lower electronic states and Berry phases (96 atoms): 577 s on 8 vCPUs (Intel Xeon).", "PBEsol single points in our DFT code, with a search for lower electronic states and Berry phases (96 atoms): 78 s on 8 vCPUs (Intel Xeon).", "LDA single points in our DFT code, with a search for lower electronic states and Berry phases (96 atoms): 103 s on 8 vCPUs (Intel Xeon)."]}